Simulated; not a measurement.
{"formula": "LaTe3", "space_group": "Cmcm", "property": "sound speeds, the Debye temperature, and rough estimates of the thermal conductivity", "method": {"name": "Christoffel's equation for sound, starting from the crystal as relaxed in LAK", "program": "VASP 6.6.1", "run_in": "LAK", "by_quantity": ["Debye temperature, longitudinal speed of sound, transverse speed of sound: LAK, from the elastic constants"], "in_general": "The elastic constants, from strained cells in the ground state's own method, give the speeds and the Debye temperature. Cahill's model gives the conductivity of a glass, and Slack's formula a rough one for the crystal, with no scattering calculated and the anharmonicity guessed from Poisson's ratio. In our test on 51 measured crystals, with r²SCAN's elastic constants, Slack's was typically off by a factor of 2.6, either way. The ground state's own program gives the stresses. Our own scripts fit the elastic constants to them, and apply the published formulas.", "caveats": ["LAK has no long-range dispersion forces, so any speed that rests on contacts between neutral layers, chains or molecules is unsure."]}, "notes": ["LAK has no long-range dispersion forces, so any speed that rests on contacts between neutral layers, chains or molecules is unsure."], "caution": "Some of these results are doubtful; see the notes after them.", "structure": {"cell": {"a": 4.505, "b": 27.965, "c": 4.467}, "sites": [["La", "4c", 0, 0.1705, 0.25], ["Te", "4c", 0, 0.2942, 0.25], ["Te", "4c", 0, 0.5738, 0.25], ["Te", "4c", 0, 0.9262, 0.25]], "relaxed_in": "LAK", "starting_structure": "a calculated one from the Materials Project"}, "values": {"longitudinal_sound_speed_of_a_polycrystal_in_km/s": 2.96, "shear_sound_speed_of_a_polycrystal_in_km/s": 1.6, "Debye_mean_of_the_sound_speeds_in_km/s": 1.62, "highest_sound_speed_in_any_direction_in_km/s": 4.17, "lowest_sound_speed_in_any_direction_in_km/s": 1.0, "acoustic_impedance_of_a_polycrystal_in_MRayl": 18.3, "Debye_temperature_from_the_elastic_constants_in_K": 147, "least_lattice_thermal_conductivity_at_300_K_by_Cahill's_model_in_W/(m_K)": 0.31, "lattice_thermal_conductivity_at_300_K_by_Slack's_formula_in_W/(m_K)": null}, "notes_on_the_results": {"notes": ["Sound, from the elastic constants by VASP's LAK: in a polycrystal 2.96 km/s lengthwise and 1.60 in shear, from a bulk modulus of 33.0 GPa, a shear modulus of 15.9 GPa and a density of 6.16 g/cm³. Its acoustic impedance is 18.3 MRayl.", "The three waves' speeds in km/s are 3.77, 2.58 and 1.00 along a; 2.42, 1.01 and 1.00 along b; 3.76, 2.58 and 1.01 along c. Over all directions they range from 1.00 to 4.17.", "Debye temperature: 147 K, from a mean speed of 1.62 km/s, which is over the single crystal's directions and weights the slowest waves most.", "Cahill's model gives 0.31 W/(m K) at 300 K for the conductivity that its lattice would have as a glass, which is roughly the least that it could have.", "In LAK it is a metal, whose electrons carry and scatter heat, so Slack's estimate is left out.", "A strain moves atoms by up to 0.12 Å, so a constant may depend on the strain's size."]}, "run_times": {"this_calculation": ["The learned potential PET-OMat, finite-difference Hessian to precondition DFT's relaxation, 7 runs (8 atoms): 7 to 9 s each on 4 vCPUs (Intel Xeon), summing to 57 s.", "VASP, LAK relaxation in a fixed cell for the elastic constants, 7 runs (8 atoms, 15×15×15 k-mesh): from 22 min (3 steps) to 2.5 h (5 steps) on 32 vCPUs, summing to 11 h.", "VASP, LAK single point for the elastic constants (8 atoms, 15×15×15 k-mesh): 36 min on 16 vCPUs (AMD EPYC).", "Together these used 369 vCPU-hours."]}}